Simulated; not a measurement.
{"formula": "KBaNpS4", "space_group": "I4mm", "property": "electric field gradients and quadrupole couplings", "method": {"name": "r²SCAN+rVV10", "program": "dft", "known_error": "In our tests on 74 crystals, none a known magnet or with a U, 83 quadrupole couplings lay typically 10% from the measured ones, but small ones can be far off, and in four salts with nearly degenerate d orbitals Fe's Mössbauer splittings were mostly 1.6 to 3 times too large."}, "notes": ["The gradients are for atoms at rest. Vzz is the tensor's principal value of largest size. A coupling is the size of eQVzz/h, for the isotope's tabulated quadrupole moment Q (Stone, IAEA, INDC(NDS)-0833, 2021). A site's number counts its element's sites in the structure's order.", "Spin–orbit coupling is left out, which can move the gradients at and beside Np. In our tests it moved some heavy elements' by next to nothing, and Bi's in Bi₂Se₃ by over half.", "The remaining notes are on the crystal's structure and ground state.", "A partly filled 5f shell has several states in r²SCAN, and a calculation can end in one that is up to 0.1 eV per atom above the lowest, with another gap and another ranking of the magnetic orders.", "The ground state's moments on neptunium are the spins alone, without the orbital moments that spin–orbit coupling brings. The real moments on neptunium, and their order, may be quite different, or they may vanish.", "r²SCAN puts the filled 5f levels of neptunium too high and the empty ones too low, so the real gap may be much wider than r²SCAN's.", "The ground state's two gaps alone don't show whether spin–orbit coupling has inverted the bands.", "With spin–orbit coupling a gap in r²SCAN+rVV10 is usually too narrow, unless the bands are inverted, so it needn't be nearer the real one than the gap without.", "r²SCAN+rVV10 can choose the wrong magnetic order, or give one to a crystal that really has none."], "caution": "The crystal's structure or ground state is in some doubt; see the notes after the results.", "values": {"sites": {"K": {"Vzz_1e21_V_per_m2": -0.58, "asymmetry": 0.04, "Vzz_axis": "along c (towards a neighbouring S)", "isotope": "39K", "quadrupole_coupling_size_MHz": 0.84, "highest_NQR_line_MHz": 0.42}, "Ba": {"Vzz_1e21_V_per_m2": -5.14, "asymmetry": 0.03, "isotope": "137Ba", "quadrupole_coupling_size_MHz": 29.4, "highest_NQR_line_MHz": 14.7}, "Np": {"Vzz_1e21_V_per_m2": null}, "S1": {"Vzz_1e21_V_per_m2": -0.85, "asymmetry": 0.41, "isotope": "33S", "quadrupole_coupling_size_MHz": 1.42, "highest_NQR_line_MHz": 0.731}, "S2": {"Vzz_1e21_V_per_m2": -0.63, "asymmetry": 0.63, "isotope": "33S", "quadrupole_coupling_size_MHz": 1.06, "highest_NQR_line_MHz": 0.562}, "S3": {"Vzz_1e21_V_per_m2": 1.91, "asymmetry": 0.33, "isotope": "33S", "quadrupole_coupling_size_MHz": 3.21, "highest_NQR_line_MHz": 1.63}}}, "structure": {"cell": {"a": 5.185, "c": 15.522}, "sites": [["K", "2a", 0, 0, 0], ["Ba", "2a", 0, 0, 0.276], ["Np", "2a", 0, 0, 0.6364], ["S", "2a", 0, 0, 0.476], ["S", "2a", 0, 0, 0.8], ["S", "4b", 0, 0.5, 0.1435]], "relaxed_in": "r²SCAN+rVV10", "starting_structure": "a calculated one from the Alexandria database"}, "ground_state": {"method": "r²SCAN+rVV10", "program": "dft", "energy_above_hull_meV_per_atom": 112, "magnetic_order": "antiferromagnetic", "kind_of_order_is_decided_in_this_method": false}, "notes_on_the_results": {"notes": ["In 10²¹ V/m², Vzz comes out as +6.46 (asymmetry 0.79) at Np. That isn't given as a value, since the f shell may be partly filled, and this calculation can't be relied on for which of its orbitals are filled.", "The gradients are those of the magnetic state, whose order, uneven filling of the orbitals or slight distortion can give a site a gradient or an asymmetry that the structure's symmetry forbids. Where it makes a site's atoms differ, the largest is given. Vzz runs from −1.89 to +1.91 at S3. An NQR line leaves out the hyperfine field of that order, which would split it.", "The remaining notes are on the crystal's structure and ground state.", "The magnetic order is undecided, since the states that were compared may fill their orbitals differently.", "In its magnetic order, a distortion strains the crystal by up to 0.5% and shifts atoms by up to 0.02 Å, which is averaged out in the structure that is given."]}, "run_times": {"this_property": ["r²SCAN+rVV10 single point with electric field gradients (14 atoms, 108 k-points, spin-polarised): 79 s on 16 vCPUs (Intel Xeon)."]}}